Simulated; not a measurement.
{"formula": "SrHfO3", "space_group": "Imma", "property": "refractive index and optical absorption", "method": {"name": "r²SCAN by independent particles, moved to HSE06's gap, without excitons, local fields, phonons or spin–orbit coupling", "program": "dft", "known_error": "In our tests on 54 crystals with direct gaps over 1.2 eV, it missed the refractive index measured below the gap by 3% on average, while Abbe numbers were about a quarter too high, and absorption near the edge was often only half the measured."}, "notes": ["The remaining notes are on the crystal's structure and ground state.", "The gap in r²SCAN is typically 20 to 30% too narrow, by our tests."], "caution": "Some of these results are doubtful; see the notes after them.", "values": {"refractive_index_at_long_wavelengths": 1.95, "electronic_permittivity": 3.82, "refractive_index_at_589_nm": 1.98, "refractive_index_at_589_nm_by_polarisation": {"along a": 1.98, "along b": 1.98, "along c": 2.0}, "birefringence_at_long_wavelengths": 0.017, "birefringence_at_589_nm": 0.018, "abbe_number": 45, "onset_of_direct_absorption_at_1_per_μm_eV": 5.95, "onset_above_band_gap_eV": 0.31, "onset_of_direct_absorption_at_10_per_μm_eV": 6.33, "direct_absorption_at_589_nm_per_μm": 0, "efficiency_of_an_ideal_solar_cell_0.5_μm_thick_by_direct_absorption_percent": 0.0}, "structure": {"cell": {"a": 5.791, "b": 8.135, "c": 5.809}, "sites": [["Sr", "4e", 0, 0.25, 0.4912], ["Hf", "4a", 0, 0, 0], ["O", "4e", 0, 0.25, 0.9233], ["O", "8g", 0.25, 0.0417, 0.25]], "relaxed_in": "r²SCAN", "starting_structure": "a calculated one from the Materials Project"}, "ground_state": {"method": "r²SCAN", "program": "dft", "energy_above_hull_meV_per_atom": 0, "magnetic_order": "none"}, "notes_on_the_results": {"notes": ["Every transition is moved up by 1.06 eV, which makes the least direct gap 5.72 eV, as in HSE06. The band gap in HSE06 is 5.64 eV, and without phonons nothing is absorbed between the two.", "The transition across r²SCAN's least direct gap, at Γ, is weak: its Kane energy 2|p|²/m is 0.23 eV, as a mean over polarisations (0.69 along a, 0.00 along b and 0.00 along c). The first transition at that point whose mean Kane energy is 1 eV or more lies 0.32 eV higher.", "Some polarisation reaches 1 per μm at 5.89 eV, and at 6.05 eV all of them do, a spread of 0.16 eV. By axis, it is first reached at 5.89 eV along a, 6.05 eV along b and 5.92 eV along c.", "Up to 13 eV, the mean ε₂, smoothed, has peaks of 6.4 at 8.5 eV and 4.8 at 10.2 eV.", "Spin–orbit coupling, which is left out, narrows the least direct gap by 0.08 eV, and may move the onsets by as much.", "The onsets share the error of HSE06's gap. In our tests on crystals other than halides to which it gave 4 to 6 eV, HSE06 missed 14 measured band gaps by 0.4 eV on average, nearly always too narrow, and 28 edges of absorption by as much, either way."]}, "run_times": {"this_property": ["HSE06 single point with band energies (10 atoms, 48 k-points, bands at 4 k-points): 14 s on 16 vCPUs (AMD EPYC).", "r²SCAN single point with independent-particle optics, 2 runs (10 atoms, 5×5×5 k-mesh): 16 s (1 k-point for the optics, 40 empty bands) and 84 s (51 empty bands) on 4 vCPUs (AMD EPYC).", "Together these used 10 vCPU-minutes."]}}